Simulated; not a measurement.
{"formula": "Ta6IrSn", "space_group": "Pm-3", "property": "Mössbauer parameters", "of": {"nucleus": "193Ir"}, "method": {"name": "r²SCAN", "program": "dft", "known_error": "In our tests its isomer shifts missed 7 measured ones by 0.12 mm/s on average, of a range of 2.5, but none was in an alloy."}, "notes": ["The parameters are for atoms at rest. They are calculated with harder PAW data than usual. Velocities are for the γ ray of 73 keV.", "The isomer shift is against Ir metal, from the density at the nucleus by a straight line that is fitted to the measured shifts of 7 sites. So few sites make the known error itself unsure, and five of them are complex ions, which we calculated in salts of our own choice.", "The values leave out spin–orbit coupling.", "The remaining notes are on the crystal's structure and ground state.", "r²SCAN puts grey tin, the reference for Sn, about 0.1 eV per atom too far below white tin, the metal (against the real difference in Mehl et al., arXiv:2010.07168). So a metal's formation energy can be about 0.1 eV too high for each Sn atom, as our fit to measured intermetallics also finds, with a wide scatter. That changes its energy above the hull only where elemental Sn is a competing phase."], "structure": {"cell": {"a": 5.216}, "sites": [["Ta", "6f", 0.245, 0, 0.5], ["Ir", "1a", 0, 0, 0], ["Sn", "1b", 0.5, 0.5, 0.5]], "relaxed_in": "r²SCAN", "starting_structure": "a calculated one from the Open Quantum Materials Database"}, "values": {"sites": {"Ir": {"isomer_shift_mm_per_s": 1.11, "quadrupole_splitting_mm_per_s": 0}}}, "ground_state": {"method": "r²SCAN", "program": "dft", "energy_above_hull_meV_per_atom": 62, "magnetic_order": "none"}, "notes_on_the_results": {"notes": ["By Löwdin's projections, Ir's d orbitals hold 7.76 electrons. These counts move charge from anions to cations, so they compare only between sites with like neighbours, and to about 0.03 electron."]}, "run_times": {"this_property": ["r²SCAN single point with electric field gradients (8 atoms, 2,662 k-points, 800 eV cutoff): 40 s on 16 vCPUs (AMD EPYC).", "r²SCAN single point with electric field gradients (8 atoms, 1,372 k-points, 800 eV cutoff): 73 s on 4 vCPUs (AMD EPYC).", "r²SCAN single point (8 atoms, 686 k-points): 15 s on 4 vCPUs (AMD EPYC).", "Together these used 17 vCPU-minutes."]}}